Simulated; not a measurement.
{"formula": "ScAgGa6", "space_group": "Cmmm", "property": "relaxed structure and formation energy", "method": {"name": "r²SCAN", "program": "dft", "known_error": "On alloys and other crystals with few anions or none in our tests, it missed measured formation enthalpies by 0.05 eV per atom and volumes by 1.5% on average. Its competing phases and elements may have used any of our builds. Put on one zero, their energies agreed within 0.13 meV per atom in nine of ten, but about one magnetic run in fifty ended in another state."}, "notes": ["A learned potential took the relaxation's first steps, and DFT finished it. No distortion of lower symmetry was looked for, except any that an order of spins or orbitals brings, so the crystal may be unstable against one.", "The hull is built from a list of measured and predicted phases of these elements, in the same method. Most of those were relaxed by a learned potential and then loosely by DFT, which in a few left the potential's cell as it was.", "In our tests the cohesive energies of 22 transition metals missed by 0.4 eV per atom on average, and a compound carries its elements' errors in proportion.", "The states at the Fermi level are averaged over about 0.1 eV.", "A label such as Ga1 counts that element's sites, in the structure's order.", "The formation energy is relative to hcp Sc (ferromagnetic in r²SCAN, unlike the real metal; the moments lower that metal by about 40 meV per Sc atom), fcc Ag and α-Ga.", "Our list of phases has no other structure of this formula, so none was compared."], "values": {"formation_energy_eV_per_atom": -0.132, "energy_above_hull_meV_per_atom": 127, "cohesive_energy_eV_per_atom": 3.12, "band_gap_eV": 0.0, "states_at_fermi_level_per_eV_per_atom": 0.38, "unenhanced_sommerfeld_coefficient_mJ_per_K2_per_mol_of_atoms": 0.89, "density_g_per_cm3": 6.66, "volume_Å3_per_atom": 17.8, "magnetic_order": "none", "dimensions_of_bonding": 3, "is_polar": false, "nearest_neighbours_Å": {"Ag–Ga": 2.61, "Ga–Ga": 2.67, "Sc–Ga": 2.94}, "neighbours": {"Sc": "12 Ga (8 at 2.94 and 4 at 2.98 Å) and 2 Ag at 3.25 Å", "Ag": "8 Ga (4 at 2.61 and 4 at 2.94 Å) and 2 Sc at 3.25 Å", "Ga1": "10 Ga (4 at 2.81, 2 at 3.25 and 4 at 3.33 Å), 2 Ag at 2.94 Å and 2 Sc at 2.94 Å", "Ga2": "2 Ag at 2.61 Å, 9 Ga (3 at 2.67 to 2.74 and 6 at 3.22 to 3.33 Å) and 2 Sc at 2.94 Å", "Ga3": "8 Ga (2 at 2.74, 4 at 2.81 and 2 at 3.22 Å) and 2 Sc at 2.98 Å"}, "lowest_mixture_of_other_formulas": [{"formula": "ScGa3", "space_group": "Pm-3m", "share_of_atoms": 0.5, "formation_energy_eV_per_atom": -0.513, "structure_is_from": "the Materials Project"}, {"formula": "Ga", "share_of_atoms": 0.333}, {"formula": "Ag3Ga", "space_group": "R3", "share_of_atoms": 0.167, "formation_energy_eV_per_atom": -0.014, "structure_is_by_analogy": true}], "energy_above_that_mixture_meV_per_atom": 127}, "structure": {"cell": {"a": 6.495, "b": 9.793, "c": 4.477}, "sites": [["Sc", "2a", 0, 0, 0], ["Ag", "2b", 0.5, 0, 0], ["Ga", "4e", 0.25, 0.25, 0], ["Ga", "4h", 0.2943, 0, 0.5], ["Ga", "4j", 0, 0.201, 0.5]], "relaxed_in": "r²SCAN", "before_relaxation": {"source": "a calculated one from the Alexandria database", "space_group": "Cmmm", "cell": {"a": 6.828, "b": 9.836, "c": 4.37}, "sites": [["Sc", "2a", 0, 0, 0], ["Ag", "2b", 0.5, 0, 0], ["Ga", "4e", 0.25, 0.25, 0], ["Ga", "4h", 0.2858, 0, 0.5], ["Ga", "4j", 0, 0.2126, 0.5]]}}, "notes_on_the_results": {"notes": ["No lower state came from starting with parallel or opposed spins."]}, "run_times": {"relaxation_and_ground_state": ["The learned potential PET-MAD, first guess at the structure, which DFT may not use (8 atoms): 10 s on 4 vCPUs (Intel Xeon).", "r²SCAN single point, 9 runs (8 atoms): from 7 s (72 k-points, spin-polarised) to 13 s (648 k-points) on 4 vCPUs (AMD EPYC), summing to 77 s.", "r²SCAN single point, 5 runs (16 atoms, spin-polarised, light settings): from 9 s (120 k-points) to 16 s (144 k-points) on 16 vCPUs (AMD EPYC), summing to 57 s.", "r²SCAN relaxation (8 atoms, 288 k-points, 6 steps): 26 s on 16 vCPUs (AMD EPYC).", "r²SCAN single point with band energies (8 atoms, 288 k-points, bands at 257 k-points): 9 s on 16 vCPUs (AMD EPYC).", "Together these used 30 vCPU-minutes."]}}